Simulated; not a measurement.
{"formula": "RbGdP4O12", "space_group": "P2_1/c", "property": "band gap", "method": {"name": "HSE06, without phonons or spin–orbit coupling", "program": "dft", "known_error": "In our tests on 19 crystals other than halides to which it gave over 6 eV, HSE06 missed the measured gap, mostly an edge of absorption, by 0.65 eV on average, and was usually too narrow."}, "notes": ["The least direct gap is taken within one spin.", "HSE06's band edges were sought on its k-mesh, at points where the ground state's bands lie at or near their edges, and where its own levels pointed to a narrower gap. So a place that symmetry doesn't fix is usually taken from those bands, and is only rough.", "HSE06 with spin–orbit coupling isn't set up here for magnets.", "Coordinates of k are in the reciprocal axes of the conventional cell.", "The remaining notes are on the crystal's structure and ground state.", "r²SCAN can choose the wrong magnetic order, or give one to a crystal that really has none."], "caution": "The crystal's structure or ground state is in some doubt; see the notes after the results.", "structure": {"cell": {"a": 10.383, "b": 8.962, "c": 12.834, "beta": 124.71}, "sites": [["Rb", "4e", 0.2387, 0.0664, 0.0434], ["Gd", "4e", 0.3159, 0.7273, 0.8167], ["P", "4e", 0.0246, 0.0253, 0.2768], ["P", "4e", 0.1979, 0.6068, 0.0225], ["P", "4e", 0.3228, 0.172, 0.363], ["P", "4e", 0.3864, 0.0941, 0.7408], ["O", "4e", 0.0382, 0.5462, 0.8979], ["O", "4e", 0.0694, 0.5853, 0.7156], ["O", "4e", 0.1334, 0.5937, 0.3043], ["O", "4e", 0.154, 0.1558, 0.3401], ["O", "4e", 0.1614, 0.7092, 0.0938], ["O", "4e", 0.2647, 0.0496, 0.5958], ["O", "4e", 0.2761, 0.208, 0.7534], ["O", "4e", 0.2997, 0.6618, 0.9838], ["O", "4e", 0.3675, 0.0317, 0.3293], ["O", "4e", 0.4244, 0.5378, 0.3241], ["O", "4e", 0.4267, 0.2422, 0.4897], ["O", "4e", 0.482, 0.6798, 0.745]], "relaxed_in": "r²SCAN", "starting_structure": "a measured one from the Crystallography Open Database"}, "values": {"band_gap_eV": 7.5, "gap_type": "indirect, but nearly direct", "valence_top_at": "near k = (0, 0.33, 0)", "conduction_bottom_at": "Γ", "least_direct_gap_eV": 7.51, "least_direct_gap_at": "Γ", "band_gap_with_spin_orbit_eV": null}, "ground_state": {"method": "r²SCAN", "program": "dft", "energy_above_hull_meV_per_atom": 0, "band_gap_eV": 5.36, "magnetic_order": "ferromagnetic", "kind_of_order_is_decided_in_this_method": false}, "notes_on_the_results": {"notes": ["At their nearest, the two edges' k-points lie 0.23 Å⁻¹ apart.", "Both edges belong to the majority spin.", "The remaining notes are on the crystal's structure and ground state.", "The magnetic order is undecided, since the lowest states are too close to rank with confidence."]}, "run_times": {"this_property": ["HSE06 single point with band energies (72 atoms, 6 k-points, bands at 8 k-points, spin-polarised): 2.0 min on 32 vCPUs (AMD EPYC)."]}}